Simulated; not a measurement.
{"formula": "Gd2IrAl4Ge2", "space_group": "I4/mmm", "property": "relaxed structure and formation energy", "method": {"name": "r²SCAN", "program": "dft", "known_error": "On alloys and other crystals with few anions or none in our tests, it missed measured formation enthalpies by 0.05 eV per atom and volumes by 1.5% on average. Its competing phases and elements may have used any of our builds. Put on one zero, their energies agreed within 0.13 meV per atom in nine of ten, but about one magnetic run in fifty ended in another state."}, "notes": ["A learned potential took the relaxation's first steps, and DFT finished it. No distortion of lower symmetry was looked for, except any that an order of spins or orbitals brings, so the crystal may be unstable against one.", "The values with spin–orbit coupling rest on a further run, with no atom moved and the spins started along c. All the others leave it out.", "The hull is built from a list of measured and predicted phases of these elements, in the same method. Most of those were relaxed by a learned potential and then loosely by DFT, which in a few left the potential's cell as it was.", "In our tests the cohesive energies of 22 transition metals missed by 0.4 eV per atom on average, and a compound carries its elements' errors in proportion.", "The states at the Fermi level are averaged over about 0.1 eV.", "Our list of phases has no other structure of this formula, so none was compared.", "r²SCAN can choose the wrong magnetic order in a metal."], "structure": {"cell": {"a": 4.219, "c": 19.659}, "sites": [["Gd", "4e", 0, 0, 0.1842], ["Ir", "2a", 0, 0, 0], ["Al", "8g", 0, 0.5, 0.0679], ["Ge", "4e", 0, 0, 0.3377]], "relaxed_in": "r²SCAN", "before_relaxation": {"source": "a calculated one, made by putting other elements into a structure from the Materials Project or the Crystallography Open Database and relaxing it with the learned potential PET-OMat", "space_group": "I4/mmm", "cell": {"a": 4.252, "c": 19.722}, "sites": [["Gd", "4e", 0, 0, 0.1839], ["Ir", "2a", 0, 0, 0], ["Al", "8g", 0, 0.5, 0.0682], ["Ge", "4e", 0, 0, 0.3379]]}}, "values": {"formation_energy_eV_per_atom": -0.844, "energy_above_hull_meV_per_atom": 0, "cohesive_energy_eV_per_atom": 4.99, "band_gap_eV": 0.0, "states_at_fermi_level_per_eV_per_atom": 0.22, "unenhanced_sommerfeld_coefficient_mJ_per_K2_per_mol_of_atoms": 0.51, "density_g_per_cm3": 7.21, "volume_Å3_per_atom": 19.44, "magnetic_order": "antiferromagnetic", "kind_of_order_is_decided_in_this_method": true, "net_moment_μB_per_formula_unit": 0.0, "formation_energy_with_spin_orbit_eV_per_atom": -0.842, "band_gap_with_spin_orbit_eV": 0.0, "states_at_fermi_level_with_spin_orbit_per_eV_per_atom": 0.21, "dimensions_of_bonding": 3, "is_polar": false, "nearest_neighbours_Å": {"Ir–Al": 2.5, "Al–Ge": 2.81, "Gd–Ge": 3.01}, "neighbours": {"Gd": "5 Ge (4 at 3.01 and 1 at 3.02 Å) and 4 Al at 3.11 Å", "Ir": "8 Al at 2.50 Å [cube]", "Al": "2 Ir at 2.50 Å, 5 Al (1 at 2.67 and 4 at 2.98 Å), 2 Ge at 2.81 Å and 2 Gd at 3.11 Å", "Ge": "4 Al at 2.81 Å and 5 Gd (4 at 3.01 and 1 at 3.02 Å)"}, "shortest_distances_of_other_pairs_Å": {"Gd–Ir": 3.62, "Gd–Gd": 3.95}, "lowest_mixture_of_other_formulas": [{"formula": "Gd3Al2Ge4", "space_group": "C2/m", "share_of_atoms": 0.5, "formation_energy_eV_per_atom": -0.709, "structure_is_by_analogy": true}, {"formula": "Gd2Ir3Al9", "space_group": "Cmcm", "share_of_atoms": 0.389, "formation_energy_eV_per_atom": -0.923, "structure_is_from": "the Materials Project"}, {"formula": "IrAl3", "space_group": "P6_3/mmc", "share_of_atoms": 0.111, "formation_energy_eV_per_atom": -0.742, "structure_is_from": "the Materials Project"}], "energy_above_that_mixture_meV_per_atom": -48}, "notes_on_the_results": {"notes": ["The formation energy is relative to ferromagnetic hcp Gd, fcc Ir, fcc Al and diamond Ge.", "The relaxed crystal is itself among the listed phases, one built by analogy with a form of Gd₂CoAl₄Ge₂.", "Its electrons could fill whole bands, but these overlap the next by at least 1.41 eV."]}, "run_times": {"relaxation_and_ground_state": ["The learned potential PET-OMat, first guess at the structure, which DFT may not use (9 atoms): 12 s on 4 vCPUs (AMD EPYC).", "r²SCAN single point, 4 runs (9 atoms, spin-polarised): from 12 s (64 k-points) to 22 s (392 k-points, light settings) on 4 vCPUs (Intel Xeon), summing to 72 s.", "r²SCAN single point, 9 runs (spin-polarised): from 11 s (18 atoms, 128 k-points, light settings) to 47 s (18 atoms, 288 k-points) on 16 vCPUs, summing to 3.1 min.", "r²SCAN relaxation, 2 runs (spin-polarised): 15 s (9 atoms, 243 k-points, 5 steps) and 48 s (18 atoms, 288 k-points, 4 steps) on 16 vCPUs (Intel Xeon).", "r²SCAN single point (18 atoms, 280 k-points, spin-polarised): 6.1 min on 16 vCPUs (Intel Xeon).", "r²SCAN relaxation (18 atoms, 280 k-points, spin-polarised, 4 steps): 7.3 min on 32 vCPUs (Intel Xeon).", "r²SCAN single point with band energies (18 atoms, 280 k-points, bands at 116 k-points, spin-polarised): 58 s on 16 vCPUs (Intel Xeon).", "r²SCAN single point with density of states (18 atoms, 75 k-points, 600-point k-mesh for the density of states, spin-polarised): 26 s on 16 vCPUs (Intel Xeon).", "r²SCAN+SOC single point with density of states (18 atoms, 75 k-points, 600-point k-mesh for the density of states): 88 s on 16 vCPUs (Intel Xeon).", "Together these used 7.5 vCPU-hours."]}}